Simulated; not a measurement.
{"series": "Fe on Zn's site in different crystals, at a charge of 0, as a scatterer of heat", "what_changes": "the host, in order of its own conductivity", "about": "These values are gathered from the members' own records, and the series may have further members that aren't given here. A pair of members is compared in the methods that have both. The methods disagree on it if two put it in opposite orders, each by more than any stated margin, and it's otherwise too close to tell if one is within that margin. Signs are counted likewise. A percentage is null where the mean size is within the margin. Agreement between methods doesn't show that they're right.", "quantities": [{"quantity": "the thermal resistivity that 1e20 defects per cm³ add at 300 K, in m K/kW", "methods_and_checks": ["Each value is from VASP's force constants in that method, our T-matrix for one defect, and phono3py's Boltzmann equation, with our own sum over the three lowest branches. HSE06 and PBEsol take part of their force constants from r²SCAN, so the three aren't independent. Scattering by free carriers is left out, and for dopants that give them the measured added resistivity is typically four times r²SCAN's. For other impurities r²SCAN's is typically off by a factor of 1.6, either way. Both missed our pass mark of 1.5. Defects nearly always lower the conductivity, so the tally of signs says little here."], "members": [{"member": "ZnTe", "r²SCAN": 3.29}, {"member": "ZnSe", "r²SCAN": 2.35}]}, {"quantity": "the fall in the conductivity, as a mean over directions, at 300 K with 1e20 defects per cm³, in per cent", "methods_and_checks": ["Each value is from VASP's force constants in that method, our T-matrix for one defect, and phono3py's Boltzmann equation, with our own sum over the three lowest branches. HSE06 and PBEsol take part of their force constants from r²SCAN, so the three aren't independent. Scattering by free carriers is left out, and for dopants that give them the measured added resistivity is typically four times r²SCAN's. For other impurities r²SCAN's is typically off by a factor of 1.6, either way. Both missed our pass mark of 1.5. Defects nearly always lower the conductivity, so the tally of signs says little here."], "members": [{"member": "ZnTe", "r²SCAN": 5.7}, {"member": "ZnSe", "r²SCAN": 4.2}]}, {"quantity": "the guest's mean stiffness against being moved alone, as a change in per cent from that of the atom that it replaces", "methods_and_checks": ["Each value is from VASP's force constants in that method, our T-matrix for one defect, and phono3py's Boltzmann equation, with our own sum over the three lowest branches. HSE06 and PBEsol take part of their force constants from r²SCAN, so the three aren't independent. Scattering by free carriers is left out, and for dopants that give them the measured added resistivity is typically four times r²SCAN's. For other impurities r²SCAN's is typically off by a factor of 1.6, either way. Both missed our pass mark of 1.5."], "members": [{"member": "ZnTe", "r²SCAN": 22.0}, {"member": "ZnSe", "r²SCAN": 17.0}]}]}